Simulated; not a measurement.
{"formula": "K5NaBr6", "space_group": "C2/m", "property": "electric field gradients and quadrupole couplings", "method": {"name": "r²SCAN+rVV10", "program": "dft", "known_error": "In our tests on 74 crystals, 83 quadrupole couplings of various elements lay typically 10% from the measured ones, and within 25% four times in five, though small ones can be far off."}, "notes": ["The gradients are for atoms at rest. Vzz is the tensor's principal value of largest size. A coupling is the size of eQVzz/h, for the isotope's tabulated quadrupole moment Q (Stone, IAEA, INDC(NDS)-0833, 2021). A site's number counts its element's sites in the structure's order.", "The remaining notes are on the crystal's structure and ground state.", "The gap of a halide in r²SCAN+rVV10 is typically 25 to 35% too narrow, by our tests."], "caution": "Some of these results are doubtful; see the notes after them.", "structure": {"cell": {"a": 7.892, "b": 13.662, "c": 7.883, "beta": 109.54}, "sites": [["K", "2a", 0, 0, 0], ["K", "4g", 0, 0.3297, 0], ["K", "4h", 0, 0.1659, 0.5], ["Na", "2d", 0, 0.5, 0.5], ["Br", "4i", 0.2637, 0, 0.7411], ["Br", "8j", 0.2388, 0.341, 0.7402]], "relaxed_in": "r²SCAN+rVV10", "starting_structure": "a calculated one from the Alexandria database"}, "values": {"sites": {"K1": {"Vzz_1e21_V_per_m2": -0.87, "asymmetry": 0.98, "isotope": "39K", "quadrupole_coupling_size_MHz": 1.27, "highest_NQR_line_MHz": 0.729}, "K2": {"Vzz_1e21_V_per_m2": -0.5, "asymmetry": 0.39, "isotope": "39K", "quadrupole_coupling_size_MHz": 0.725, "highest_NQR_line_MHz": 0.371}, "K3": {"Vzz_1e21_V_per_m2": 0.41, "asymmetry": 0.0, "isotope": "39K", "quadrupole_coupling_size_MHz": 0.593, "highest_NQR_line_MHz": 0.296}, "Na": {"Vzz_1e21_V_per_m2": -0.038, "asymmetry": 0.22, "isotope": "23Na", "quadrupole_coupling_size_MHz": 0.095, "highest_NQR_line_MHz": 0.048}, "Br1": {"Vzz_1e21_V_per_m2": 2.43, "asymmetry": 0.51, "Vzz_axis": "along its bonds to K and Na", "isotope": "79Br", "quadrupole_coupling_size_MHz": 18.2, "highest_NQR_line_MHz": 9.46}, "Br2": {"Vzz_1e21_V_per_m2": 2.41, "asymmetry": 0.29, "Vzz_axis": "along its bonds to K and Na", "isotope": "79Br", "quadrupole_coupling_size_MHz": 18.0, "highest_NQR_line_MHz": 9.1}}}, "ground_state": {"method": "r²SCAN+rVV10", "program": "dft", "energy_above_hull_meV_per_atom": 11, "magnetic_order": "none"}, "notes_on_the_results": {"notes": ["By Löwdin's projections, Br1's p orbital along the axis of Vzz holds 1.92 electrons, and the two across it 1.93 each on average; Br2's p orbital along the axis of Vzz holds 1.92 electrons, and the two across it 1.93 each on average. These counts move charge from anions to cations, so they compare only between sites with like neighbours, and to about 0.03 electron. In our tests an imbalance of under 0.2 electron followed the gradient poorly.", "Where the asymmetry is near 1, Vzz's sign and axis say little."]}, "run_times": {"this_property": ["r²SCAN+rVV10 single point with electric field gradients (12 atoms, 96 k-points): 14 s on 16 vCPUs (Intel Xeon).", "r²SCAN+rVV10 single point (12 atoms, 96 k-points): 14 s on 16 vCPUs (Intel Xeon).", "Together these used 7.5 vCPU-minutes."]}}